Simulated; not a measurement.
{"formula": "Ti4Pd2Zn", "space_group": "R-3m", "property": "electric field gradients and quadrupole couplings", "method": {"name": "r²SCAN", "program": "our DFT code", "known_error": "In our tests on 74 crystals, none a known magnet or with a U, 83 quadrupole couplings lay typically 10% from the measured ones, but small ones can be far off, and in four salts with nearly degenerate d orbitals Fe's Mössbauer splittings were mostly 1.6 to 3 times too large."}, "notes": ["The gradients are for atoms at rest. Vzz is the tensor's principal value of largest size. A coupling is the size of eQVzz/h, for the isotope's tabulated quadrupole moment Q (Stone, IAEA, INDC(NDS)-0833, 2021). A site's number counts its element's sites in the structure's order.", "The gradient at Pd is what is left of large parts that cancel. In our repeats of gradients over 0.3 × 10²¹ V/m² that passed our other checks, our DFT code's and VASP's sizes differed by over a quarter at 3 of 36 sites of Pd and 12 of 55 of Pt.", "The gradients are those of the magnetic state, whose order, uneven filling of the orbitals or slight distortion can give a site a gradient or an asymmetry that the structure's symmetry forbids. Where it makes a site's atoms differ, the largest is given. An NQR line leaves out the hyperfine field of that order, which would split it.", "The remaining notes are on the crystal's structure and ground state.", "r²SCAN can give a metal moments that are too large, or that the real one lacks, and can choose the wrong order."], "caution": "Some of these results are doubtful; see the notes after them.", "values": {"sites": {"Ti1": {"Vzz_1e21_V_per_m2": -0.89, "asymmetry": 0.0, "isotope": "49Ti", "quadrupole_coupling_size_MHz": 5.29, "highest_NQR_line_MHz": 1.13}, "Ti2": {"Vzz_1e21_V_per_m2": -1.55, "asymmetry": 0.0, "isotope": "49Ti", "quadrupole_coupling_size_MHz": 9.24, "highest_NQR_line_MHz": 1.98}, "Pd": {"Vzz_1e21_V_per_m2": 1.61, "asymmetry": 0.0, "isotope": "105Pd", "quadrupole_coupling_size_MHz": 25.7, "highest_NQR_line_MHz": 7.71}, "Zn": {"Vzz_1e21_V_per_m2": -0.24, "asymmetry": 0.0, "Vzz_axis": "along c (towards a neighbouring Ti)", "isotope": "67Zn", "quadrupole_coupling_size_MHz": 0.706, "highest_NQR_line_MHz": 0.212}}}, "structure": {"cell": {"a": 4.407, "c": 19.407}, "sites": [["Ti", "6c", 0, 0, 0.1438], ["Ti", "6c", 0, 0, 0.4256], ["Pd", "6c", 0, 0, 0.2836], ["Zn", "3a", 0, 0, 0]], "relaxed_in": "r²SCAN", "starting_structure": "a calculated one from the Alexandria database"}, "ground_state": {"method": "r²SCAN", "program": "our DFT code", "energy_above_hull_meV_per_atom": 54, "magnetic_order": "antiferromagnetic"}, "notes_on_the_results": {"notes": ["At Zn, a coarser mesh of k-points changes the gradient by 10%.", "At Ti1, Ti2 and Pd, a coarser mesh of k-points may change the gradient by up to a quarter, or by 0.04 × 10²¹ V/m² where it is small."]}, "run_times": {"this_property": ["Our DFT code, r²SCAN single point with electric field gradients, 2 runs (14 atoms, spin-polarised): 21 s (432 k-points) and 38 s (1,024 k-points) on 16 vCPUs (AMD EPYC)."]}}